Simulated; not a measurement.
{"formula": "BaCaWF7", "space_group": "P2_1/c", "property": "electric field gradients and quadrupole couplings", "method": {"name": "r²SCAN+U (U = 3 eV on W)", "program": "dft", "known_error": "In our tests on 74 crystals, none a known magnet or with a U, 83 quadrupole couplings lay typically 10% from the measured ones, but small ones can be far off, and in four salts with nearly degenerate d orbitals Fe's Mössbauer splittings were mostly 1.6 to 3 times too large."}, "notes": ["The gradients are for atoms at rest. Vzz is the tensor's principal value of largest size. A coupling is the size of eQVzz/h, for the isotope's tabulated quadrupole moment Q (Stone, IAEA, INDC(NDS)-0833, 2021). A site's number counts its element's sites in the structure's order.", "Spin–orbit coupling is left out, which can move the gradients at and beside W. In our tests it moved some heavy elements' by next to nothing, and Bi's in Bi₂Se₃ by over half.", "We haven't compared a gradient at W with measurement, so the known error doesn't cover it.", "The gradients are those of the magnetic state, whose order, uneven filling of the orbitals or slight distortion can give a site a gradient or an asymmetry that the structure's symmetry forbids. Where it makes a site's atoms differ, the largest is given. An NQR line leaves out the hyperfine field of that order, which would split it.", "The remaining notes are on the crystal's structure and ground state.", "The gap in r²SCAN+U may be too narrow, but a U on Mo or W can also open a gap in a crystal that is really a metal.", "The magnetic orders were compared without spin–orbit coupling, which is strong on W, and can change which is lowest.", "r²SCAN+U can choose the wrong magnetic order, or give one to a crystal that really has none."], "caution": "Some of these results are doubtful; see the notes after them.", "values": {"sites": {"Ba": {"Vzz_1e21_V_per_m2": 5.89, "asymmetry": 0.79, "Vzz_axis": "at 66° to its shortest bond (to F)", "isotope": "137Ba", "quadrupole_coupling_size_MHz": 33.6, "highest_NQR_line_MHz": 18.5}, "Ca": {"Vzz_1e21_V_per_m2": 1.58, "asymmetry": 0.69, "isotope": "43Ca", "quadrupole_coupling_size_MHz": 1.56, "highest_NQR_line_MHz": 0.318}, "W": {"Vzz_1e21_V_per_m2": -7.19, "asymmetry": 0.85}, "F1": {"Vzz_1e21_V_per_m2": 7.51, "asymmetry": 0.18}, "F2": {"Vzz_1e21_V_per_m2": -1.59, "asymmetry": 0.72}, "F3": {"Vzz_1e21_V_per_m2": 7.32, "asymmetry": 0.28}, "F4": {"Vzz_1e21_V_per_m2": 6.48, "asymmetry": 0.13}, "F5": {"Vzz_1e21_V_per_m2": 7.18, "asymmetry": 0.42}, "F6": {"Vzz_1e21_V_per_m2": 7.89, "asymmetry": 0.33}, "F7": {"Vzz_1e21_V_per_m2": 6.94, "asymmetry": 0.15}}}, "structure": {"cell": {"a": 5.749, "b": 10.933, "c": 9.673, "beta": 90.62}, "sites": [["Ba", "4e", 0.2273, 0.151, 0.4769], ["Ca", "4e", 0.1946, 0.572, 0.3581], ["W", "4e", 0.3049, 0.656, 0.7035], ["F", "4e", 0.0035, 0.7438, 0.7747], ["F", "4e", 0.0851, 0.5183, 0.1465], ["F", "4e", 0.1595, 0.5073, 0.6005], ["F", "4e", 0.2034, 0.7346, 0.5185], ["F", "4e", 0.3869, 0.1055, 0.8891], ["F", "4e", 0.4184, 0.5588, 0.8746], ["F", "4e", 0.4873, 0.6931, 0.279]], "relaxed_in": "r²SCAN+U (U = 3 eV on W)", "starting_structure": "a calculated one from the Alexandria database"}, "ground_state": {"method": "r²SCAN+U", "program": "dft", "energy_above_hull_meV_per_atom": 67, "magnetic_order": "antiferromagnetic", "kind_of_order_is_decided_in_this_method": false}, "notes_on_the_results": {"notes": ["Where the asymmetry is near 1, Vzz's sign and axis say little.", "The remaining notes are on the crystal's structure and ground state.", "The lowest calculated mixture of competing phases rests on the fitted energy of W, with which that metal's compounds are usually off by 0.1 eV for each of its atoms, and seldom by over 0.3. Alloys and other metal-rich compounds of W are left out in r²SCAN+U, and one of them might lower the mixture.", "The magnetic order is undecided, since the lowest states are too close to rank with confidence.", "The gap depends on the order: in r²SCAN+U and on the same k-points, another state, with a net moment of 1.5 μB per formula unit, has a gap that is 0.13 eV narrower.", "The ground state's band edges weren't searched for again with spin–orbit coupling, so its gap with that may be too wide."]}, "run_times": {"this_property": ["r²SCAN+U single point with electric field gradients (40 atoms, 60 k-points, spin-polarised): 69 s on 16 vCPUs (AMD EPYC)."]}}